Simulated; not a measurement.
{"reaction": "Si(iPr)(OMe)3 → Si(OMe)3 + iPr", "what": "Loss of iPr from isopropyltrimethoxysilane as a radical, in the gas", "ligands": {"iPr": "isopropyl", "OMe": "methoxo"}, "about": "Each species is calculated as one uncharged molecule in vacuum, in its lowest form found, whatever its form in a real solid, liquid or vapour. Molecules are chosen to fill series, and some have never been made.", "series": ["Loss of iPr from M(iPr)(OMe)3 as a radical, in the gas", "Loss of X from Si(OMe)3X as a radical, in the gas", "Loss of iPr from Si(iPr)Z3 as a radical, in the gas"], "method": {"program": "The DFT code, in Gaussian basis sets, with all electrons and scalar relativity (X2C).", "structures": "Shapes, conformers and spins were searched with the learned potential OrbMol-v2. The lowest few of each spin were then relaxed in PBE0-D3(BJ), which also gave the harmonic vibrations. That used x2c-TZVPPall on C and H, and the energies' basis on other atoms.", "energies": "Single points on those structures, each with a search for lower electronic states, in x2c-TZVPPall (quadruple zeta from K on) with added diffuse functions, and with no counterpoise correction. Open shells are unrestricted, and so is a singlet where that lowers it. Each species has the spin that is lowest in ωB97M-V, which is the main method. ωB97M(2) is a double hybrid.", "CCSD(T)": "On restricted Hartree–Fock orbitals, in x2c-TZVPPall, plus MP2's change on going to x2c-QZVPPall with added diffuse functions. Hf to Hg instead have cc-pwCVTZ-PP and cc-pwCVQZ-PP, with core potentials. The valence is correlated, with any shells just under it, and the rest is frozen. It isn't extrapolated to a complete basis.", "thermal_terms": "An ideal gas at 1 bar, of rigid rotors with PBE0-D3(BJ)'s unscaled harmonic vibrations. The entropy of modes under about 100 cm⁻¹ is damped by Grimme's formula. Only one conformer counts, so entropies and free energies of floppy molecules are rough. All the methods share these terms, and the spin–orbit shift.", "charges_and_bond_orders": "Intrinsic charges and spin populations come from the DFT code's own form of intrinsic atomic orbitals, and bond orders are Wiberg–Mayer indices in similar orbitals.", "spin_orbit_coupling": "Only degenerate radicals' first-order lowering is counted, from their PBE0 orbitals, or for a free atom from the DFT code's built-in PBE atom."}, "check_against_measurements": "On 36 measured main-group bond enthalpies (nearly all to H, halogens or alkyls, and none of them to Ga or In), ωB97M-V is off by a mean of 10 kJ/mol (3.1%), and passes the marks that were set beforehand. Its changes between like molecules are 18% off, and 40 of the 40 clear ones have the right sign. The other methods' mean errors are PBE0-D3(BJ) 4.7% on 39, r²SCAN-D4 5.4% on 39, ωB97M(2) 3.3%, CCSD(T) 3.3% on 38. Cases that the two ωB97M functionals were probably fitted to don't count for those.", "check_of_the_search": "Of 139 random reactions that were searched again, with 2.5 times the effort and other random starts, 0 of 263 species and 2 of 32 saddles came out over 4 kJ/mol lower. The largest fall in a barrier was 41 kJ/mol (13%). The reaction enthalpies moved by a mean of 0.1 kJ/mol (0.04%). That leaves out 1 whose repeat hadn't ended.", "products_less_reactants": {"enthalpy_at_298_K_kJ_per_mol": {"ωB97M-V": 382.0, "PBE0-D3(BJ)": 353.4, "r²SCAN-D4": 334.1, "ωB97M(2)": 380.1, "CCSD(T)": 377.2}, "agreement": "The 5 values agree on its sign. They span 48 kJ/mol, or 13% of ωB97M-V's.", "its_parts_kJ_per_mol": {"ωB97M-V electronic energy": 396.0, "spin–orbit shift": 0.0, "PBE0-D3(BJ) zero-point energy": -18.0, "heating to 298 K": 3.9}, "PBE0-D3(BJ)_entropy_at_298_K_J_per_mol_K": 199, "ωB97M-V_Gibbs_energy_at_1_bar_kJ_per_mol": {"298 K": 323, "500 K": 282, "700 K": 241}, "D3(BJ)_dispersion's_part_of_PBE0's_value_kJ_per_mol": 19.2}, "the_broken_bond_in_PBE0-D3(BJ)": {"ligand": "iPr", "distances_Å": {"Si–C": 1.861}, "bond_order": 0.8, "relaxed_force_constant_N_per_m": 293, "ligand's_intrinsic_charge_e": -0.3, "ligand's_Bader_charge_e": -0.69, "electronic_energy_to_part_the_unrelaxed_fragments_kJ_per_mol": 408, "their_relaxation_afterwards_kJ_per_mol": {"the rest": -4, "the ligand": -37}}, "ceilings_on_the_rate": {"method": "A rough ceiling, as no path was searched: the equilibrium constant, times the rate at which the two products would rejoin if every collision of hard spheres 5 Å across did so, and at most kT/h. A barrier to rejoining, a change of spin or the need to line up makes the real rate lower, perhaps by powers of ten. It's the forward rate alone, in the high-pressure limit, so a small molecule at a reactor's pressure can be far slower, and a surface far faster. The rates aren't checked against measurements, and an error of 10 kJ/mol changes one 8-fold at 300 °C. The methods share their entropies, whose error can be tenfold too, and isn't in the spread.", "200 °C": {"log10_of_the_rate_per_s": {"ωB97M-V": -21.9, "PBE0-D3(BJ)": -18.7, "r²SCAN-D4": -16.6, "ωB97M(2)": -21.7, "CCSD(T)": -21.3}, "spread_across_methods_in_powers_of_ten": 5.3, "in_ωB97M-V": {"set_by": "the products' parting", "ΔH_kJ_per_mol": 381, "log10_of_the_prefactor_of_exp(−ΔH/RT)_per_s": 20.2}}, "300 °C": {"log10_of_the_rate_per_s": {"ωB97M-V": -14.5, "PBE0-D3(BJ)": -11.9, "r²SCAN-D4": -10.2, "ωB97M(2)": -14.4, "CCSD(T)": -14.1}, "spread_across_methods_in_powers_of_ten": 4.4, "in_ωB97M-V": {"set_by": "the products' parting", "ΔH_kJ_per_mol": 381, "log10_of_the_prefactor_of_exp(−ΔH/RT)_per_s": 20.2}}, "400 °C": {"log10_of_the_rate_per_s": {"ωB97M-V": -9.4, "PBE0-D3(BJ)": -7.2, "r²SCAN-D4": -5.7, "ωB97M(2)": -9.2, "CCSD(T)": -9.0}, "spread_across_methods_in_powers_of_ten": 3.7, "in_ωB97M-V": {"set_by": "the products' parting", "ΔH_kJ_per_mol": 380, "log10_of_the_prefactor_of_exp(−ΔH/RT)_per_s": 20.1}}}, "species": [{"species": "Si(iPr)(OMe)3", "name": "isopropyltrimethoxysilane", "formula": "C6H16O3Si", "spin": "singlet", "starts_relaxed": {"by the learned potential": 32, "by DFT, until clearly higher": 3}, "in_PBE0-D3(BJ)": {"bonds_to_the_centre": [{"ligand": "iPr", "count": 1, "distances_Å": {"Si–C": 1.861}, "bond_order": 0.8, "relaxed_force_constant_N_per_m": 293, "ligand's_intrinsic_charge_e": -0.3}, {"ligand": "OMe", "count": 2, "distances_Å": {"Si–O": 1.631}, "bond_order": 0.78, "relaxed_force_constant_N_per_m": 474, "ligand's_intrinsic_charge_e": -0.46}, {"ligand": "OMe", "count": 1, "distances_Å": {"Si–O": 1.643}, "bond_order": 0.75, "relaxed_force_constant_N_per_m": 449, "ligand's_intrinsic_charge_e": -0.47}], "angles_degrees": {"C–Si–O": [106, 112, 114], "O–Si–O": [105, 108, 112]}, "centre's_charge_e": {"intrinsic": 1.68, "Bader": 3.16}, "dipole_moment_D": 1.16, "highest_filled_level_eV": -7.6, "orbital_gap_eV": 7.41, "zero_point_energy_kJ_per_mol": 584.6, "entropy_at_298_K_J_per_mol_K": 514, "strongest_harmonic_infrared_bands_[cm⁻¹,km/mol]": [[844, 122], [1147, 484], [1164, 136], [1217, 287], [3027, 162]], "atoms_Å": "Si 0.000 0.000 0.000; C -0.104 -2.771 0.375; C 0.336 -1.484 1.071; C -0.314 -1.347 2.447; H -1.188 -2.787 0.231; H 0.153 -3.648 0.977; H 0.359 -2.892 -0.607; H 1.425 -1.521 1.210; H 0.033 -0.454 2.969; H -1.401 -1.278 2.359; H -0.089 -2.216 3.072; C -2.296 -0.271 -1.439; O -1.581 0.225 -0.332; H -1.667 -0.325 -2.331; H -3.133 0.400 -1.637; H -2.694 -1.268 -1.229; C 2.116 -0.319 -1.624; O 0.731 -0.128 -1.466; H 2.361 -0.210 -2.681; H 2.421 -1.321 -1.302; H 2.694 0.417 -1.056; C 0.352 2.629 0.396; O 0.537 1.300 0.829; H 0.821 2.802 -0.577; H 0.813 3.293 1.128; H -0.711 2.874 0.318"}}, {"species": "Si(OMe)3", "name": "trimethoxosilicon", "formula": "C3H9O3Si", "spin": "doublet", "⟨S²⟩_in_ωB97M-V": 0.751, "starts_relaxed": {"by the learned potential": 32, "by DFT, until clearly higher": 2}, "in_PBE0-D3(BJ)": {"bonds_to_the_centre": [{"ligand": "OMe", "count": 3, "distances_Å": {"Si–O": 1.635}, "bond_order": 0.82, "relaxed_force_constant_N_per_m": 456, "ligand's_intrinsic_charge_e": -0.45}], "angles_degrees": {"O–Si–O": [108]}, "centre's_charge_e": {"intrinsic": 1.34, "Bader": 2.45}, "centre's_intrinsic_spin_population": 0.73, "dipole_moment_D": 0.55, "highest_filled_level_eV": -5.62, "orbital_gap_eV": 3.81, "zero_point_energy_kJ_per_mol": 335.6, "entropy_at_298_K_J_per_mol_K": 427, "strongest_harmonic_infrared_bands_[cm⁻¹,km/mol]": [[823, 181], [1141, 726], [1209, 246], [3029, 204], [3098, 80]], "atoms_Å": "Si 0.000 0.000 0.000; C 1.445 -1.307 1.879; O 1.193 -0.985 0.527; H 1.682 -0.411 2.458; H 2.299 -1.983 1.908; H 0.588 -1.808 2.337; C 0.248 -0.805 -2.572; O 0.193 0.224 -1.608; H 0.373 -0.341 -3.551; H 1.093 -1.473 -2.386; H -0.674 -1.394 -2.581; C -0.594 2.602 0.453; O 0.165 1.447 0.743; H -0.453 2.915 -0.584; H -1.661 2.433 0.629; H -0.255 3.400 1.113"}}, {"species": "iPr", "name": "isopropyl radical", "formula": "C3H7", "smiles": "C[CH]C", "spin": "doublet", "⟨S²⟩_in_ωB97M-V": 0.754}], "run_times": ["search over shapes, conformers and spins, with the learned potential OrbMol-v2, 3 runs (10 to 26 atoms): 12 to 191 s each on 4 vCPUs (AMD EPYC, Intel Xeon).", "PBE0-D3(BJ) relaxations and vibrations, in the DFT code, 2 runs (16 to 26 atoms): 60 to 212 s each on 8 vCPUs (AMD EPYC).", "single points in four functionals, with PBE0's charges and bond orders, in the DFT code, 2 runs (16 to 26 atoms): 38 to 179 s each on 8 vCPUs (AMD EPYC).", "PBE0-D3(BJ) relaxations and vibrations, in the DFT code (10 atoms): 15 s on 4 vCPUs (AMD EPYC).", "single points in four functionals, with PBE0's charges and bond orders, in the DFT code (10 atoms): 28 s on 4 vCPUs (AMD EPYC).", "CCSD(T) in a triple-zeta basis, and MP2 in a quadruple-zeta one, in the DFT code (26 atoms): 29 s on one H200.", "CCSD(T) in a triple-zeta basis, and MP2 in a quadruple-zeta one, in the DFT code (16 atoms): 532 s on 16 vCPUs (AMD EPYC).", "CCSD(T) in a triple-zeta basis, and MP2 in a quadruple-zeta one, in the DFT code (10 atoms): 24 s on 8 vCPUs (AMD EPYC).", "PBE0-D3(BJ) single points of the two unrelaxed fragments, in the DFT code (16 atoms): 5 s on 8 vCPUs (AMD EPYC)."]}